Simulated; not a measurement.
{"formula": "SnV3S6", "space_group": "P6_322", "property": "band gap", "method": {"name": "HSE06, without phonons or spin–orbit coupling", "program": "dft", "known_error": "In our tests on 44 magnetic insulators of 3d metals, HSE06 missed the measured gap, mostly an edge of absorption, by 0.7 eV on average, and was usually too wide."}, "notes": ["Whether the gap is direct is judged in the zone of the magnetic cell, which is twice as large as the crystal's primitive cell and folds its bands.", "HSE06 can open a false gap in a magnetic chalcogenide, pnictide or intermetallic compound of V, Cr, Fe, Co or Ni that is really a metal, or make a real gap far too wide: in one of our tests three times the measured one.", "HSE06 with spin–orbit coupling isn't set up here for magnets.", "Spin–orbit coupling, which is left out, may change this gap.", "The remaining notes are on the crystal's structure and ground state.", "Without a U, r²SCAN can turn an insulating sulfide or selenide with moments into a metal, as r²SCAN did GaV₄S₈ in our tests, though most such metals had no gap in HSE06 either.", "r²SCAN can give a metal moments that are too large, or that the real one lacks, and can choose the wrong order."], "caution": "The crystal's structure or ground state is in some doubt; see the notes after the results.", "structure": {"cell": {"a": 5.619, "c": 14.255}, "sites": [["Sn", "2c", "1/3", "2/3", 0.25], ["V", "2a", 0, 0, 0], ["V", "4f", "1/3", "2/3", 0.5007], ["S", "12i", -0.0001, 0.333, 0.3984]], "relaxed_in": "r²SCAN", "starting_structure": "a guess, made by putting other elements into another crystal's structure, and relaxing or resizing it with learned potentials"}, "values": {"band_gap_eV": 0.46, "gap_type": "indirect", "least_direct_gap_eV": 0.73, "band_gap_with_spin_orbit_eV": null, "sizes_of_the_largest_moments_within_atomic_spheres_μB": {"V": 1.24}}, "ground_state": {"method": "r²SCAN", "program": "dft", "energy_above_hull_meV_per_atom": 77, "band_gap_eV": 0.0, "band_gap_with_spin_orbit_eV": 0.0, "magnetic_order": "antiferromagnetic"}, "notes_on_the_results": {"notes": ["The remaining notes are on the crystal's structure and ground state.", "In its magnetic order, a distortion strains the crystal by up to 0.4% and shifts atoms by up to 0.02 Å, which is averaged out in the structure that is given."]}, "run_times": {"this_property": ["HSE06 single point with band energies, 4 runs (40 atoms, 18 k-points, spin-polarised): from 6.3 min (bands at 5 k-points) to 13 min (bands at 10 k-points) on 32 vCPUs (Intel Xeon), summing to 34 min.", "PBEsol+U single point (40 atoms, 4 k-points, spin-polarised): 2.5 min on 16 vCPUs (AMD EPYC).", "PBEsol+U search for the lowest filling of the orbitals (40 atoms, 4 k-points, spin-polarised, light settings): 14 min on 16 vCPUs (Intel Xeon).", "PBEsol+U single point, 4 runs (40 atoms, 4 k-points, spin-polarised): 32 s to 2.9 min each on 4 vCPUs (Intel Xeon), summing to 7.6 min.", "PBEsol+U single point (40 atoms, 4 k-points, spin-polarised): 80 s on 16 vCPUs (Intel Xeon).", "HSE06 single point (40 atoms, 18 k-points, spin-polarised): 2.3 min on 32 vCPUs (Intel Xeon).", "Together these used 25 vCPU-hours."]}}